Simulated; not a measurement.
{"formula": "KCeCuTe3", "space_group": "Cmcm", "property": "relaxed structure and formation energy", "method": {"name": "r²SCAN+rVV10", "program": "dft", "known_error": "On compounds with a large volume per atom in our tests, it missed measured formation enthalpies by 0.06 eV per atom and volumes by 1.7% on average. Its competing phases and elements may have used any of our builds. Put on one zero, their energies agreed within 0.13 meV per atom in nine of ten, but about one magnetic run in fifty ended in another state."}, "notes": ["A learned potential took the relaxation's first steps, and DFT finished it. No distortion of lower symmetry was looked for, except any that an order of spins or orbitals brings, so the crystal may be unstable against one.", "The values with spin–orbit coupling rest on a further run, with no atom moved. All the others leave it out.", "The hull is built from a list of measured and predicted phases of these elements, in the same method. Most of those were relaxed by a learned potential and then loosely by DFT, which in a few left the potential's cell as it was.", "In our tests the cohesive energies of 22 transition metals missed by 0.4 eV per atom on average, and a compound carries its elements' errors in proportion.", "A label such as Te1 counts that element's sites, in the structure's order.", "The formation energy is relative to bcc K, fcc Ce, fcc Cu and trigonal Te.", "Our list of phases has no other structure of this formula, so none was compared.", "r²SCAN leaves the 4f electron of trivalent Ce at the Fermi level, which can make an insulator a metal. A partly filled 4f shell has several states in r²SCAN, and a calculation can end in one that is up to 0.1 eV per atom above the lowest.", "r²SCAN+rVV10 puts Cu's and Ag's filled d levels too high, so such a compound's gap is typically 0.6 to 1.1 eV too narrow, and can close."], "caution": "Some of these results are doubtful; see the notes after them.", "values": {"formation_energy_eV_per_atom": -1.121, "energy_above_hull_meV_per_atom": 18, "cohesive_energy_eV_per_atom": 3.94, "band_gap_eV": 0.56, "gap_is_direct": true, "least_direct_gap_eV": 0.56, "density_g_per_cm3": 5.46, "volume_Å3_per_atom": 31.7, "magnetic_order": "none", "formation_energy_with_spin_orbit_eV_per_atom": -1.123, "band_gap_with_spin_orbit_eV": 0.46, "least_direct_gap_with_spin_orbit_eV": 0.49, "dimensions_of_bonding": 3, "is_polar": false, "nearest_neighbours_Å": {"Cu–Te": 2.61, "Ce–Te": 3.05, "K–Te": 3.49}, "neighbours": {"K": "8 Te (2 at 3.49, 4 at 3.54 and 2 at 4.01 Å) and 2 Cu at 4.00 Å", "Ce": "6 Te (2 at 3.05 and 4 at 3.07 Å) [CeTe₆ octahedron]", "Cu": "4 Te (2 at 2.61 and 2 at 2.67 Å) [CuTe₄ tetrahedron]", "Te1": "2 Cu at 2.67 Å (110° apart), 2 Ce at 3.05 Å and 2 K at 3.49 Å", "Te2": "1 Cu at 2.61 Å, 2 Ce at 3.07 Å and 3 K (2 at 3.54 and 1 at 4.01 Å)"}, "shortest_distances_of_other_pairs_Å": {"Ce–Cu": 3.63}, "lowest_mixture_of_other_formulas": [{"formula": "KCu2Te2", "space_group": "I4/mmm", "share_of_atoms": 0.417, "formation_energy_eV_per_atom": -0.491, "structure_is_by_analogy": true}, {"formula": "KCeTe2", "space_group": "R-3m", "share_of_atoms": 0.333, "formation_energy_eV_per_atom": -1.666, "structure_is_by_analogy": true}, {"formula": "Ce10Te19", "space_group": "P4_2/n", "share_of_atoms": 0.22, "formation_energy_eV_per_atom": -1.563, "structure_is_from": "the Materials Project"}, {"formula": "CeTe3", "space_group": "Cmcm", "share_of_atoms": 0.03, "formation_energy_eV_per_atom": -1.173, "structure_is_from": "the Materials Project"}], "energy_above_that_mixture_meV_per_atom": 18}, "structure": {"cell": {"a": 4.361, "b": 15.228, "c": 11.458}, "sites": [["K", "4c", 0, 0.2529, 0.25], ["Ce", "4a", 0, 0, 0], ["Cu", "4c", 0, 0.5325, 0.25], ["Te", "4c", 0, 0.9318, 0.25], ["Te", "8f", 0, 0.3667, 0.566]], "relaxed_in": "r²SCAN+rVV10", "before_relaxation": {"source": "a guess, made by putting other elements into another crystal's structure, and relaxing or resizing it with learned potentials", "space_group": "Cmcm", "cell": {"a": 4.357, "b": 15.942, "c": 11.499}, "sites": [["K", "4c", 0, 0.2516, 0.25], ["Ce", "4a", 0, 0, 0], ["Cu", "4c", 0, 0.5272, 0.25], ["Te", "4c", 0, 0.9296, 0.25], ["Te", "8f", 0, 0.3723, 0.5705]]}}, "notes_on_the_results": {"notes": ["With a gap as narrow as this crystal's, r²SCAN+rVV10 can put the wrong valley lowest, as it does in Ge.", "Through its 6 Te, Ce shares edges with 2 Ce and 4 Cu, and corners with 2 Ce (Ce–Te–Ce 140°). Through its 4 Te, Cu shares edges with 4 Ce, and corners with 2 Cu (Cu–Te–Cu 110°). That count leaves out K.", "No moments survive from a start with parallel spins.", "The band gap is direct, at Γ. The conduction bands are as low at the zone-boundary point k = (0, 1, 0), to within 0.01 eV. Here k is in the reciprocal axes of the conventional cell.", "Its Ce comes out tetravalent, with no moment, which is doubtful in a compound without N, O, F or Cl: in our tests Ce was trivalent in all 30 such compounds that had a gap and a measured structure, though most of their formulas ask for that. So the real crystal, if it exists, may have moments on Ce, and then a narrower gap or none, whatever the method's usual error."]}, "run_times": {"relaxation_and_ground_state": ["The learned potential PET-MAD, first guess at the structure, which DFT may not use (12 atoms): 17 s on 4 vCPUs (AMD EPYC).", "r²SCAN+rVV10 single point, 3 runs (12 atoms): from 10 s (48 k-points) to 21 s (120 k-points) on 4 vCPUs (Intel Xeon), summing to 49 s.", "r²SCAN+rVV10 single point (12 atoms, 160 k-points): 8 s on 16 vCPUs (Intel Xeon).", "r²SCAN+rVV10 relaxation (12 atoms, 81 k-points, 6 steps): 21 s on 16 vCPUs (Intel Xeon).", "r²SCAN+rVV10 single point with band energies, 2 runs (12 atoms, 81 k-points): 9 s (bands at 17 k-points) and 13 s (bands at 82 k-points) on 16 vCPUs (Intel Xeon).", "r²SCAN+rVV10+SOC single point with band energies (12 atoms, 48 k-points, bands at 9 k-points): 19 s on 16 vCPUs (Intel Xeon).", "Together these used 23 vCPU-minutes."]}}